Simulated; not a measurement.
{"fragment": "SiHI2", "formula": "SiHI2", "face": "Mo(111)", "about": "Part of a network of reactions for the thermal atomic layer deposition of Mo on itself. The slab was cut from the crystal at rev-vdW-DF2's lattice (a = 3.149 Å), and is 9.7 Å thick, with its lowest 50% of atoms held. In rev-vdW-DF2 its surface energy is 8% above that of the lowest face that was tried, (110). In rev-vdW-DF2's tests of this slab with Cl, CO and an adatom, a finer k-mesh than the energies' moved an energy of adsorption by up to 0.03 eV (1.5%), a wider cell (where the site was the same) by 0.010 eV (0.6%), and more held layers by 0.06 eV (3.7%), where the percentages are of those energies' mean size.", "method": "Plane-wave PAW DFT. rev-vdW-DF2 made the structures and vibrations, from starts that learned potentials proposed, and r²SCAN+rVV10, optB88-vdW and RPBE are single points on those structures. optB88-vdW is close kin to rev-vdW-DF2, so their agreement shows little, and RPBE has no dispersion, so it binds large fragments too weakly. A star marks what is adsorbed. Each fragment is alone in its cell on a clean face, where a film that grows is crowded and rough. Energies are electronic, with no zero-point energy unless they say so. The slab is Mo84, with its lowest 42 atoms held, in a cell of 1.20 nm² by 25 Å, with a dipole correction. Its k-mesh is 2×2 shifted for structures and 3×3 shifted for energies, which are extrapolated from a Gaussian smearing of 0.2 eV. Each energy had a search for lower electronic states. rev-vdW-DF2's also tested for a magnet, and the other methods have spin only where it found one. Free molecules and solids were relaxed in rev-vdW-DF2 too, in cells and meshes of their own, and each method has one cutoff for them and the slab. Atoms count as bonded within 1.22 times the sum of their covalent radii plus 0.1 Å, and hollows of different stacking aren't told apart. Wavenumbers are with the slab held still, so by the reduced mass the stretch of a bond to one of its atoms is too low, by up to about half where that atom is much the lighter.", "search": "The learned potential PET-MAD relaxed 112 starts, which were made by docking it at random sites. It then tried 64 changes to the lowest. Another learned potential relaxed 144 more starts. DFT relaxed 3 of the proposed structures.", "known_errors": ["Against 9 binding energies of H, O and small molecules on Ru, Rh and Ir, derived from measurements, the mean absolute error was 0.33 eV (29% of the mean size) in rev-vdW-DF2, 0.49 (43%) in r²SCAN+rVV10, 0.33 (29%) in optB88-vdW and 0.29 (25%) in RPBE. In rev-vdW-DF2, all of them were too strong. RPBE's error is mostly that of NH₃ and two alkanes, which it binds too weakly or not at all. In rev-vdW-DF2, 7 differences between them of over 0.2 eV (0.61 on average) were 25% off, and 100% had the right sign. So rev-vdW-DF2 missed our pass mark (0.2 eV and 25%, with differences under 50% off and 85% right in sign). Trends between faces are barely tested. No measured case had a halogen, a precursor or a large ligand, or was on Mo or a compound.", "A random 75 early fragments were searched again, about three times as hard and from another seed. In rev-vdW-DF2 that found a state over 0.1 eV lower (3% of a mean formation energy) in 6 of them, by at most 0.8 eV. The larger ones among them had had about 50 to 65 starts on PET-MAD, where later ones have 112."], "first_starts_that_became_something_else_on_PET-MAD": {"H* + 2 I* + Si*": 55, "SiH* + 2 I*": 54, "SiI* + H* + I*": 2}, "formation_energy_eV": {"reaction": "2 HI(g) + SiH4(g) → SiHI2* + 2.5 H2(g)", "rev-vdW-DF2": -4.31, "r²SCAN+rVV10": -4.65, "optB88-vdW": -4.32, "RPBE": -3.21, "range": "1.44 eV, 35% of their mean size (0.34 eV without RPBE)", "signs": "agree"}, "in_rev-vdW-DF2": {"bonded": "I to 1 Mo (×2); Si to 4 Mo; H to 1 Mo", "bonds_to_the_slab_Å": {"I1–Mo(s)": [2.91], "Si2–Mo(s)": [2.35, 2.68, 3.13, 3.19], "H3–Mo(s)": [2.04], "I4–Mo(s)": [2.91]}, "own_bonds_Å": {"I1–Si2": 2.65, "Si2–H3": 1.6, "Si2–I4": 2.65}, "bader_charge_e": -0.59, "bader_charges_e": {"I1": -0.41, "Si2": 0.84, "H3": -0.6, "I4": -0.41}, "work_function_eV": {"clean": 4.27, "with_it": 4.26}, "d_band_centre_of_the_bonded_atoms_when_clean_eV": -0.12, "largest_move_of_a_slab_atom_Å": 0.2, "wavenumbers_cm-1": "16 32 34 65 72 98 206 224 355 498 915 1538", "structure_Å": "I1 0.00 0.00 2.90; Si2 2.16 -0.66 1.52; H3 3.16 0.50 2.01; I4 3.11 -2.71 2.90; Mo(s) -0.63 -0.52 0.11; Mo(s) 1.88 -1.05 -0.78; Mo(s) 2.76 -3.45 0.11; Mo(s) 3.69 1.05 0.12"}, "doubts": ["Some of these results are doubtful; see the notes after them."], "notes_on_the_results": {"doubts": ["In DFT 1 of its 3 starts didn't stay whole, and the lowest of those became SiH* + 2 I*, so this minimum may be a high and short-lived one, whose energy is no guide to how strongly the face binds it."]}, "run_times": ["a search for a fragment's poses with the learned potential PET-MAD (88 atoms): 686 s on 16 vCPUs (Intel Xeon).", "relaxations with a learned potential, and not DFT (88 atoms): 18 s on one shared H100.", "rev-vdW-DF2 relaxation of a slab, 4 runs (84 to 88 atoms): 71 to 671 s each on 16 vCPUs (AMD EPYC, Intel Xeon).", "rev-vdW-DF2 single point on a slab, with a search for lower electronic states, 3 runs (84 to 88 atoms): 55 to 929 s each on 16 vCPUs (AMD EPYC, Intel Xeon).", "r²SCAN+rVV10 single point on a slab, with a search for lower electronic states, 2 runs (84 to 88 atoms): 183 to 332 s each on 16 vCPUs (AMD EPYC).", "optB88-vdW single point on a slab, with a search for lower electronic states, 2 runs (84 to 88 atoms): 81 to 166 s each on 16 vCPUs (Intel Xeon).", "RPBE single point on a slab, with a search for lower electronic states, 2 runs (84 to 88 atoms): 59 to 168 s each on 16 vCPUs (AMD EPYC, Intel Xeon).", "rev-vdW-DF2 force constants of an adsorbate by finite differences in the DFT code (88 atoms): 506 s on 16 vCPUs (AMD EPYC)."]}